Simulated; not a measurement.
{"formula": "Pd8InSe2", "space_group": "Cm", "property": "Bader charges", "method": {"name": "r²SCAN, with Bader's analysis of the density", "program": "our DFT code", "known_error": "In our tests on over 100 crystals, our DFT code's and VASP's mean charges of an element differed by 0.01 e in the median, and by about 0.3 e at most, in perchlorates, where our DFT code's match a calculation with all the electrons."}, "notes": ["Sites are numbered by element in the order of the structure's list, and are given only where an element's atoms differ by 0.05 e or more.", "A Bader charge is not an oxidation state: in a salt it's usually smaller, and in an alloy it also counts how the atoms share the space.", "Our own script averages the atoms' charges, and gives any maximum of the density on a bond between two like atoms of a non-metal or metalloid to those atoms.", "Electrons between the atoms, as in an electride, count as an atom's unless the density has a maximum there."], "structure": {"cell": {"a": 7.08, "b": 12.669, "c": 4.787, "beta": 123.73}, "sites": [["Pd", "2a", 0, 0, 0], ["Pd", "2a", 0.2336, 0, 0.706], ["Pd", "4b", 0.1104, 0.3841, 0.7619], ["Pd", "4b", 0.3932, 0.1968, 0.0661], ["Pd", "4b", 0.4152, 0.3286, 0.5665], ["In", "2a", 0.6448, 0, 0.2921], ["Se", "4b", 0.1872, 0.1607, 0.3625]], "relaxed_in": "r²SCAN", "starting_structure": "a calculated one from the Alexandria database"}, "values": {"mean_charges_e": {"Pd": -0.08, "In": 0.81, "Se": -0.09}, "charges_of_unlike_sites_e": {"Pd1": -0.06, "Pd2": -0.1, "Pd3": -0.15, "Pd4": -0.01, "Pd5": -0.06}, "mean_basin_volumes_Å3": {"Pd": 16.4, "In": 15.7, "Se": 15.9}}, "ground_state": {"method": "r²SCAN", "program": "our DFT code", "energy_above_hull_meV_per_atom": 59, "magnetic_order": "none"}, "run_times": {"this_property": ["Our DFT code, r²SCAN single point with Bader charges (11 atoms, 504 k-points): 33 s on 16 vCPUs (Intel Xeon)."]}}